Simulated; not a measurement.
{"step": "NH3* + O* → NH2* + OH*", "face": "Ti₅Si₃(0001)", "about": "Part of a network of reactions for the thermal atomic layer deposition of Ti5Si3 on itself. The slab was cut from the crystal at rev-vdW-DF2's lattice (a = 7.444, c = 5.105 Å), and is 7.7 Å thick, with its lowest 53% of atoms held and Si and Ti outermost. In rev-vdW-DF2 it had the lowest surface energy of 13 endings of 3 low-index faces that aren't polar, each in its smallest cell, at chemical potentials midway between those of the film's equilibria with its two neighbouring solids. It's a magnet in rev-vdW-DF2, with up to 0.3 μB on an atom, and the learned potentials that proposed its structures take no spin. In rev-vdW-DF2's tests of this slab with Cl, CO and an adatom, a finer k-mesh than the energies' moved an energy of adsorption by up to 0.005 eV (0.2%), and more held layers by 0.08 eV (3.8%), where the percentages are of those energies' mean size. The moments lie in the slab's held underside, and the calculated crystal has none. They vary by a few μB a cell with the method and the k-mesh, at little cost in energy. r²SCAN+rVV10 would make the clean slab a stronger magnet, and 10 meV an atom lower than without spin, but that state isn't used.", "method": "Plane-wave PAW DFT in our DFT code. rev-vdW-DF2 made the structures and vibrations, from starts that learned potentials proposed, and r²SCAN+rVV10, optB88-vdW and RPBE are single points on those structures. optB88-vdW is close kin to rev-vdW-DF2, so their agreement shows little, and RPBE has no dispersion, so it binds large fragments too weakly. A star marks what is adsorbed. Each fragment is alone in its cell on a clean face, where a film that grows is crowded and rough. Energies are electronic, with no zero-point energy unless they say so. The slab is Ti54Si36, with its lowest 48 atoms held, in a cell of 1.44 nm² by 22.5 Å, with a dipole correction. Its k-mesh is 2×2 shifted for structures and 3×3 shifted for energies, which are extrapolated from a Gaussian smearing of 0.2 eV. Each energy had a search for lower electronic states. rev-vdW-DF2's also tested for a magnet, and the other methods have spin only where it found one. Wavenumbers are with the slab held still, so by the reduced mass the stretch of a bond to one of its atoms is too low, by up to about half where that atom is much the lighter. Reactants and products are each at their lowest found, and apart, from runs that aren't among those timed here. Atoms count as bonded within 1.22 times the sum of their covalent radii plus 0.1 Å, and hollows of different stacking aren't told apart.", "search": "The learned potential PET-MAD began 18 scans and 40 guesses with the bonds half made, and refined the lowest, which it also tried at 24 other places. Another learned potential climbed from 32 copies of the lowest tops. DFT tried 3 of the lowest paths, and a lower one may exist. Moves between sites and conformers are taken to be faster than the step. One calculator jumped between all these structures, which is the likely cause of any warning on its trajectory's energy.", "known_errors": ["Against 15 barriers of small molecules on Ru, Rh, Ir and NiAl, derived from measurements (three are those of functionals that match molecular beams, one of them RPBE), the mean absolute error was 0.41 eV (46% of the mean size) in rev-vdW-DF2, 0.50 (55%) in r²SCAN+rVV10, 0.35 (39%) in optB88-vdW and 0.16 (18%) in RPBE. On average rev-vdW-DF2 put the 7 from the gas 0.56 eV (77%) too low, the 5 splittings on the surface 0.29 eV (31%) too low and the 3 recombinations 0.28 eV (22%) too high. In rev-vdW-DF2, 29 differences between them of over 0.2 eV (0.87 on average) were 58% off, and 86% had the right sign. So rev-vdW-DF2 missed our pass mark (0.2 eV and 25%, with differences under 50% off and 85% right in sign). RPBE met it. Trends between faces are barely tested. No measured case had a halogen, a precursor or a large ligand, or was on Mo or a silicide.", "A random 162 steps were searched again on PET-MAD alone, about three times as hard and from another seed. In rev-vdW-DF2 its top was over 0.1 eV lower (about 14% of a typical barrier) in 24, and that much higher in 11. Only 10 of the lower ones were converged saddles that lead to the products, and those were at most 0.5 eV lower.", "As a test of the program alone, VASP made r²SCAN+rVV10 single points on the same structures for 1099 steps of smaller fragments without spin. Its barriers differed from our DFT code's by a mean 0.004 eV (0.6% of their mean size), and by at most 0.03."], "outcome": "The top is a saddle that was converged on DFT's forces, with a negative curvature along its mode. DFT relaxations from its two sides gave the structures before and after it. Those could stop at 0.05 eV/Å, so either may be a shelf and no true minimum.", "top_above_the_reactants_eV": {"rev-vdW-DF2": 1.9, "r²SCAN+rVV10": 1.95, "optB88-vdW": 1.94, "RPBE": 1.59, "range": "0.36 eV, 20% of their mean size (0.05 eV without RPBE)"}, "reaction_energy_eV": {"rev-vdW-DF2": 0.8, "r²SCAN+rVV10": 0.78, "optB88-vdW": 0.89, "RPBE": 0.69, "range": "0.20 eV, 25% of their mean size (0.11 eV without RPBE)", "signs": "agree"}, "rates": {"about": "By transition-state theory, at kT/h over the highest in free energy of the top and the two sides, with no tunnelling, diffusion or count of equivalent paths. Where two fragments meet, a constant is per site, and is to be multiplied by both coverages. The adsorbate's atoms vibrate harmonically on a rigid slab, with imaginary modes and those under 50 cm⁻¹ raised to that, which understates the entropy of what is loosely bound.", "°C": [200, 300, 400], "forward": {"rev-vdW-DF2_zero_point_change_to_the_top_eV": -0.08, "rev-vdW-DF2_prefactor_over_the_top_at_300_°C_per_s": "2.4e+12", "log10_rate_constant_per_s": {"rev-vdW-DF2": [-7.0, -3.6, -1.2], "r²SCAN+rVV10": [-7.5, -4.0, -1.5], "optB88-vdW": [-7.5, -4.0, -1.5], "RPBE": [-3.7, -0.9, 1.1], "range": [3.8, 3.1, 2.6], "range_without_RPBE": [0.5, 0.4, 0.3]}}, "backward": {"rev-vdW-DF2_zero_point_change_to_the_top_eV": 0.0, "rev-vdW-DF2_prefactor_over_the_top_at_300_°C_per_s": "7.9e+12", "log10_rate_constant_per_s": {"rev-vdW-DF2": [1.1, 3.2, 4.7], "r²SCAN+rVV10": [0.4, 2.6, 4.1], "optB88-vdW": [1.6, 3.6, 5.0], "RPBE": [3.3, 5.0, 6.2], "range": [2.9, 2.4, 2.1], "range_without_RPBE": [1.2, 1.0, 0.9]}}}, "in_rev-vdW-DF2": {"apart": {"NH3*": "N to 1 Ti", "O*": "O to 6 Ti", "NH2*": "N to 3 Ti", "OH*": "O to 3 Ti"}, "along_the_path": {"before": {"eV_against_the_top_on_the_structures_mesh": -1.61, "parting_N1–H2_Å": 1.02, "forming_H2–O5_Å": 2.5, "bonded": "N to 1 Ti; O to 3 Ti"}, "top": {"eV_against_the_top_on_the_structures_mesh": 0.0, "parting_N1–H2_Å": 2.68, "forming_H2–O5_Å": 0.98, "bonded": "N to 1 Ti; O to 3 Ti"}, "after": {"eV_against_the_top_on_the_structures_mesh": -0.2, "parting_N1–H2_Å": 3.26, "forming_H2–O5_Å": 0.97, "bonded": "N to 1 Si and 1 Ti; O to 3 Ti"}}, "at_the_top": {"bonds_to_the_slab_Å": {"N1–Ti(s)": [2.0], "O5–Ti(s)": [2.08, 2.08, 2.18]}, "own_bonds_Å": {"N1–H3": 1.02, "N1–H4": 1.02, "H2–O5": 0.98}, "bader_charge_e": "not given, as its basins were doubtful", "work_function_eV": {"clean": 4.54, "with_it": 4.1}, "d_band_centre_of_the_bonded_atoms_when_clean_eV": 0.95, "moment_of_the_cell_μB": {"clean": 2.07, "with_it": 3.59}, "largest_move_of_a_slab_atom_Å": 0.25, "wavenumbers_cm-1": "136i 134 273 340 376 413 429 478 534 567 649 1468 3387 3482 3613", "structure_Å": "N1 0.00 0.00 1.81; H2 0.00 2.68 1.91; H3 0.83 -0.26 2.34; H4 -0.83 -0.27 2.34; O5 0.00 2.92 0.96; Ti(s) 0.00 0.94 0.05; Ti(s) -1.56 3.70 -0.18; Ti(s) 1.56 3.70 -0.18"}}, "doubts": ["Some of these results are doubtful; see the notes after them."], "notes_on_the_results": {"doubts": ["NH3* has no spin in r²SCAN+rVV10, which would make the slab a stronger magnet. Its energy includes rev-vdW-DF2's change with spin less the clean slab's, of -0.01 eV.", "NH3* had the program's warning on its electronic state: unconfirmed state.", "O* has no spin in r²SCAN+rVV10, which would make the slab a stronger magnet. Its energy includes rev-vdW-DF2's change with spin less the clean slab's, of -0.02 eV.", "O* had the program's warning on its electronic state: unconfirmed state.", "O* has an atom of O sunk below the slab's outer ones, and lies 0.24 eV in rev-vdW-DF2 under its lowest pose without that. Sites under a face weren't sought, so another face's or fragment's may have been missed.", "NH2* has no spin in r²SCAN+rVV10, which would make the slab a stronger magnet. Its energy includes rev-vdW-DF2's change with spin less the clean slab's, of -0.04 eV.", "NH2* had the program's warning on its electronic state: unconfirmed state.", "OH* has no spin in r²SCAN+rVV10, which would make the slab a stronger magnet. Its energy includes rev-vdW-DF2's change with spin less the clean slab's, of -0.04 eV.", "OH* had the program's warning on its electronic state: unconfirmed state.", "The top has no spin in r²SCAN+rVV10, which would make the slab a stronger magnet. Its energy includes rev-vdW-DF2's change with spin less the clean slab's, of -0.04 eV.", "The top had the program's warning on its electronic state: unconfirmed state."]}, "run_times": ["a search for a fragment's poses with the learned potential PET-MAD (94 atoms): 164 s on 16 vCPUs (Intel Xeon).", "a search for a step's saddles with the learned potential PET-MAD (95 atoms): 1,789 s on 16 vCPUs (Intel Xeon).", "rev-vdW-DF2 search for a saddle and its ends in our DFT code, with the learned potential PET-MAD choosing the steps, 2 runs (95 atoms): 1,473 to 9,150 s each on 16 vCPUs (AMD EPYC).", "rev-vdW-DF2 relaxation of a slab in our DFT code (90 atoms): 360 s on 16 vCPUs (AMD EPYC).", "rev-vdW-DF2 single point on a slab in our DFT code, with a search for lower electronic states, 5 runs (90 to 95 atoms): 65 to 2,087 s each on 16 vCPUs (AMD EPYC, Intel Xeon).", "r²SCAN+rVV10 single point on a slab in our DFT code, with a search for lower electronic states, 2 runs (90 to 95 atoms): 187 to 218 s each on 16 vCPUs (AMD EPYC).", "optB88-vdW single point on a slab in our DFT code, with a search for lower electronic states, 2 runs (90 to 95 atoms): 1,603 to 1,836 s each on 16 vCPUs (Intel Xeon).", "RPBE single point on a slab in our DFT code, with a search for lower electronic states, 2 runs (90 to 95 atoms): 635 to 799 s each on 16 vCPUs (AMD EPYC).", "searches for saddles and their ends with a learned potential, and not DFT (95 atoms): 46 s on one shared H100.", "rev-vdW-DF2 force constants of an adsorbate by finite differences in our DFT code (95 atoms): 1,246 s on 16 vCPUs (AMD EPYC)."]}